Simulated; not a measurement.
{"material": "amorphous Ge₂As₃Se₅", "defect": "electrons trapped by the film itself, singly and as a closed-shell pair", "method": "These results are calculated by density functional theory, in the hybrid HSE06 unless a key names another functional. The film is modelled by 6 periodic cells, with no surface, which were chosen from 10 for a low energy and a wide gap. First a learned NEP potential quenched them from the melt at about 0.5 K/ps under 0.3 GPa, and the learned PET-MAD-S 1.6 annealed those. r²SCAN then aged each by keeping whichever of over 100 local disturbances lowered it, and r²SCAN+rVV10 relaxed it to zero stress. Plain r²SCAN then relaxed its atoms once more. Each site is one cell, with the deepest trap that was found in it at each charge. A pair can lie elsewhere than a single carrier, or switch several bonds, so U needn't be one trap's. A plane-wave PAW code relaxed each charge at fixed volume and spin, first in r²SCAN (500 eV) from distorted starts and from the neighbouring charges' structures, and then in HSE06 (450 eV) from the best of those, at Γ. Spin–orbit coupling and zero-point motion are left out. Charged cells have Kumagai and Oba's correction, and vertical levels that of Gake et al., both in our own code, with the film's dielectric constants from perturbation theory in r²SCAN, at Γ in one to three of its cells.", "known_error": "The cell's size and the search weren't tested for this film. In oxides and nitrides each moved a site's level in HSE06 by about 0.2 eV, which is as large as many of these depths. A pair of carriers is seldom located here, and counts as trapped even where it isn't located.", "check_against_measurements": "Only one quantity was checked in a chalcogenide glass. In As₂Se₃, HSE06's U of a trapped electron or hole averaged −0.39 eV, with a standard deviation of 0.31 over 12 values, against −0.72 for native defects from photoconductivity. That has the right sign, but misses our bar of 0.3 eV, and the measured defects needn't be these.", "definitions": "A level is the Fermi level at which two relaxed charges are equal in energy, whatever barrier lies between them. A vertical level keeps the atoms of its first charge, and has no attraction between electron and hole. Each method's edges are its own highest filled and lowest empty levels of the same cell with nothing added. They can be tail states, and they and the film's own traps can lie on the miscoordinated atoms that a fast quench leaves. U is the level at which a charge gains an electron less that at which it loses one. A carrier counts as spread if under about half of it lies in a sphere of 15 atoms' volume. So small a cell can't hold a shallow, hydrogen-like state. A state with no unpaired electron is spin-restricted. Each method has its own state of each charge, which is the lowest that it found, except that one with a spread carrier has to be 0.7 eV lower to count. Charges that weren't tried can be lower, as the film itself can trap further carriers. A bond is any contact within 0.45 Å of the covalent radii's sum that no third atom bridges at over 80°. An atom's spin or share is that in its Voronoi cell.", "charges_tried": ["0", "−1", "−2"], "site": "2 of 6", "the_host_cells_atoms_by_number_of_bonds_in_r2scan": {"As": {"3": 30}, "Ge": {"3": 1, "4": 19}, "Se": {"1": 1, "2": 47, "3": 2}}, "structure_before_relaxing_made_from_the_r2scan_host": {"lattice_angstrom": [[13.81, -0.019, 0.047], [-0.01, 14.432, 0.053], [0.042, 0.053, 14.213]], "positions_angstrom": {"As1": [13.67, 6.12, 9.47], "As2": [0.08, 9.77, 6.85], "As3": [1.28, 7.49, 0.1], "As4": [0.54, 2.98, 11.41], "As5": [5.08, 8.11, 11.83], "As6": [4.27, 4.81, 3.06], "As7": [13.14, 7.71, 11.33], "As8": [9.89, 1.88, 6.88], "As9": [0.66, 9.5, 1.43], "As10": [5.5, 4.67, 8.43], "As11": [7.96, 1.45, 5.35], "As12": [11.55, 2.53, -0.06], "As13": [8.27, 8.21, 1.8], "As14": [3.29, 1.62, 4.09], "As15": [3.7, 7.47, 0.69], "As16": [6.43, 10.12, 12.58], "As17": [8.01, 12.76, 6.41], "As18": [6.67, 10.1, 2.63], "As19": [5.42, 2.6, 3.19], "As20": [6.57, 3.52, 5.19], "As21": [2.18, 3.86, 3.94], "As22": [13.23, 1.24, 12.87], "As23": [13.99, 10.98, 13.76], "As24": [12.54, 3.96, 10.1], "As25": [11.7, 9.03, 4.28], "As26": [4.72, 2.97, 6.78], "As27": [9.62, 13.69, 2.02], "As28": [7.0, 6.54, 12.53], "As29": [0.3, 12.23, 5.9], "As30": [2.66, 11.33, 13.35], "Ge31": [9.59, 1.56, 13.17], "Ge32": [4.14, 13.6, 1.97], "Ge33": [12.74, 5.93, 12.97], "Ge34": [11.01, 1.3, 2.06], "Ge35": [6.04, 1.03, 13.22], "Ge36": [7.58, 8.51, 9.58], "Ge37": [11.64, 6.46, 0.9], "Ge38": [11.83, 0.32, 11.09], "Ge39": [4.39, 2.61, 10.57], "Ge40": [2.45, 11.23, 8.65], "Ge41": [3.54, 11.46, 4.99], "Ge42": [12.13, 8.73, 1.8], "Ge43": [5.52, 8.1, 3.49], "Ge44": [11.14, 5.34, 6.92], "Ge45": [7.12, 9.37, 6.19], "Ge46": [11.61, 2.67, 5.29], "Ge47": [11.52, 12.14, 1.94], "Ge48": [12.54, 12.36, 9.4], "Ge49": [4.07, 13.64, 10.95], "Ge50": [10.9, 4.32, 3.69], "Se51": [6.6, 3.03, 9.82], "Se52": [11.07, 4.7, 11.8], "Se53": [4.05, 2.3, 12.91], "Se54": [13.98, 8.51, 4.86], "Se55": [2.6, 0.97, 1.86], "Se56": [8.4, 9.97, 4.3], "Se57": [12.91, 0.24, 8.96], "Se58": [7.83, 10.58, 10.72], "Se59": [6.18, 11.32, 7.09], "Se60": [9.44, 5.86, 0.54], "Se61": [11.11, 11.13, 7.95], "Se62": [6.84, 6.42, 2.45], "Se63": [2.47, 12.91, 6.98], "Se64": [10.66, 10.29, 0.73], "Se65": [10.0, 6.11, 4.95], "Se66": [11.71, 7.09, 8.4], "Se67": [1.39, 12.0, 3.84], "Se68": [9.38, 13.69, 13.85], "Se69": [5.03, 13.32, 4.13], "Se70": [4.34, 11.45, 10.06], "Se71": [9.52, 3.97, 8.01], "Se72": [8.39, 6.55, 10.62], "Se73": [9.3, 2.93, 2.61], "Se74": [9.39, 12.75, 8.38], "Se75": [12.55, 0.98, 3.92], "Se76": [0.63, 11.23, 10.15], "Se77": [3.3, 0.85, 9.38], "Se78": [5.47, 7.74, 5.83], "Se79": [11.7, 11.48, 4.26], "Se80": [2.62, 13.66, 12.85], "Se81": [6.22, 14.03, 0.94], "Se82": [3.9, 5.04, 0.7], "Se83": [1.56, 8.28, 12.02], "Se84": [6.86, 0.25, 7.19], "Se85": [3.52, 11.37, 1.39], "Se86": [2.96, 4.52, 6.11], "Se87": [13.48, 12.91, 0.85], "Se88": [9.74, 1.38, 10.82], "Se89": [0.88, 4.56, 13.15], "Se90": [11.41, 12.43, 11.47], "Se91": [5.23, 8.16, 9.48], "Se92": [7.6, 2.79, 13.51], "Se93": [13.12, 4.06, 6.51], "Se94": [6.38, 14.09, 11.36], "Se95": [12.79, 5.02, 2.43], "Se96": [8.1, 8.5, 13.51], "Se97": [2.33, 9.17, 7.5], "Se98": [3.2, 7.95, 2.98], "Se99": [8.81, 8.48, 7.57], "Se100": [3.52, 4.68, 9.85]}}, "gap_in_hse06_ev": 1.77, "gap_in_r2scan_ev": 1.28, "levels": [{"charges": "0/−1", "above_valence_edge_in_hse06_ev": 1.2, "below_conduction_edge_in_hse06_ev": 0.57, "above_valence_edge_in_r2scan_ev": 0.92}, {"charges": "−1/−2", "above_valence_edge_in_hse06_ev": 1.12, "below_conduction_edge_in_hse06_ev": 0.65, "above_valence_edge_in_r2scan_ev": 0.81}, {"charges": "0/−2", "above_valence_edge_in_hse06_ev": 1.16, "below_conduction_edge_in_hse06_ev": 0.61, "above_valence_edge_in_r2scan_ev": 0.86}], "vertical_levels": [{"from_charge": "−1", "to_charge": "0", "above_valence_edge_in_hse06_ev": 0.53, "below_conduction_edge_in_hse06_ev": 1.24}, {"from_charge": "−1", "to_charge": "−2", "above_valence_edge_in_hse06_ev": 1.96, "below_conduction_edge_in_hse06_ev": -0.19, "notes_on_hse06": ["Here it lies within the conduction band."]}], "u_by_charge_in_hse06_ev": {"−1": -0.08}, "gained_by_the_glass_itself_in_hse06_ev": 0.12, "gained_by_the_glass_itself_in_r2scan_ev": 0.06, "states_in_hse06": [{"charge": "0", "unpaired_electrons": 0, "lowest_of_the_charges_tried_at_fermi_levels": "below 1.16 eV", "shortest_new_or_shortened_bonds_of_the_film": ["As18–Ge41 at 2.48 Å"], "unpaired_electrons_tried_in_either_method": [0], "starts": {"HSE06": 1, "r²SCAN": 9}, "largest_force_ev_per_angstrom": 0.031, "relaxed_positions_of_atoms_that_moved_over_0.15_angstrom": {"As2": [0.18, 9.84, 6.42], "As5": [5.04, 8.18, 11.33], "As6": [4.16, 5.05, 3.25], "As8": [9.89, 2.05, 6.81], "As10": [5.73, 4.6, 8.57], "As11": [8.01, 1.59, 5.25], "As13": [8.83, 7.29, 2.04], "As14": [3.34, 1.89, 4.14], "As15": [3.65, 7.29, 0.45], "As16": [6.19, 10.27, 12.1], "As17": [8.32, 12.97, 6.19], "As18": [6.59, 10.35, 2.62], "As19": [5.41, 2.93, 3.23], "As20": [6.64, 3.66, 5.25], "As21": [2.14, 4.04, 4.22], "As26": [4.86, 3.03, 6.86], "As28": [6.94, 6.85, 12.32], "As29": [1.62, 11.42, 5.15], "As30": [2.78, 11.25, 13.6], "Ge32": [3.98, 13.78, 2.03], "Ge33": [12.76, 5.92, 12.79], "Ge36": [7.72, 8.63, 9.36], "Ge37": [11.83, 6.45, 0.77], "Ge40": [2.11, 11.2, 8.76], "Ge41": [5.2, 11.34, 4.42], "Ge43": [5.7, 8.1, 3.13], "Ge44": [11.21, 5.53, 6.69], "Ge45": [7.55, 9.3, 5.85], "Ge46": [11.65, 2.87, 5.3], "Ge50": [10.9, 4.42, 3.56], "Se51": [6.66, 2.78, 9.84], "Se54": [13.84, 8.08, 4.85], "Se55": [2.52, 1.21, 1.97], "Se56": [8.59, 10.12, 3.9], "Se58": [7.79, 10.73, 10.4], "Se59": [6.44, 11.34, 6.58], "Se60": [9.58, 5.86, 0.31], "Se61": [11.35, 11.36, 7.7], "Se62": [6.67, 6.28, 1.96], "Se63": [1.77, 12.84, 7.08], "Se65": [9.72, 6.37, 4.14], "Se66": [11.87, 7.1, 8.46], "Se67": [3.52, 9.99, 5.4], "Se69": [4.59, 13.6, 4.36], "Se70": [4.24, 11.46, 9.81], "Se71": [9.48, 4.11, 7.91], "Se72": [8.61, 6.88, 10.62], "Se74": [9.47, 12.74, 8.24], "Se75": [12.6, 1.17, 3.9], "Se76": [0.5, 11.4, 10.43], "Se78": [5.95, 7.63, 5.45], "Se79": [12.08, 11.38, 4.11], "Se80": [2.72, 13.54, 12.94], "Se81": [6.12, 14.07, 1.1], "Se82": [3.7, 4.92, 0.91], "Se84": [6.97, 0.25, 7.05], "Se85": [3.22, 11.57, 1.75], "Se86": [3.09, 4.6, 6.35], "Se90": [11.21, 12.52, 11.37], "Se91": [5.42, 8.14, 9.02], "Se93": [13.2, 3.97, 6.64], "Se96": [7.4, 8.83, 13.6], "Se97": [1.83, 8.97, 7.94], "Se98": [3.39, 8.16, 2.65], "Se99": [9.12, 8.62, 7.42], "Se100": [3.69, 4.64, 9.91]}}, {"charge": "−1", "unpaired_electrons": 1, "carriers": "bound", "correction_included_in_hse06_ev": 0.12, "shortest_new_or_shortened_bonds_of_the_film": ["As18–Ge41 at 2.49 Å"], "atoms_with_most_spin": [{"atom": "As17", "spin": 0.62, "bonds": "Se at 2.35, Se at 2.37 Å"}], "other_minima": [{"uncorrected_energy_over_this_in_hse06_ev": 0.21, "unpaired_electrons": 1}, {"uncorrected_energy_over_this_in_hse06_ev": 0.64, "unpaired_electrons": 1}], "unpaired_electrons_tried_in_either_method": [1], "starts": {"HSE06": 6, "r²SCAN": 27}, "largest_force_ev_per_angstrom": 0.025, "relaxed_positions_of_atoms_that_moved_over_0.15_angstrom": {"As2": [0.13, 9.8, 6.42], "As5": [4.97, 8.23, 11.34], "As6": [4.11, 5.01, 3.25], "As8": [9.88, 2.09, 6.78], "As10": [5.7, 4.6, 8.56], "As11": [8.02, 1.65, 5.2], "As13": [8.78, 7.28, 1.99], "As14": [3.34, 1.82, 4.16], "As15": [3.6, 7.2, 0.42], "As16": [6.18, 10.29, 12.1], "As17": [8.93, 13.36, 6.12], "As18": [6.54, 10.3, 2.68], "As19": [5.39, 2.9, 3.24], "As20": [6.6, 3.7, 5.24], "As21": [2.12, 3.95, 4.23], "As26": [4.87, 2.99, 6.86], "As27": [9.75, 13.68, 2.1], "As28": [6.8, 6.84, 12.36], "As29": [1.55, 11.37, 5.11], "As30": [2.75, 11.24, 13.56], "Ge32": [3.99, 13.69, 2.06], "Ge33": [12.72, 5.92, 12.76], "Ge36": [7.67, 8.56, 9.37], "Ge37": [11.79, 6.46, 0.74], "Ge40": [2.15, 11.16, 8.72], "Ge41": [5.21, 11.25, 4.56], "Ge43": [5.65, 8.05, 3.14], "Ge44": [11.19, 5.57, 6.67], "Ge45": [7.43, 9.25, 5.9], "Ge46": [11.65, 2.9, 5.29], "Ge50": [10.9, 4.44, 3.54], "Se51": [6.66, 2.8, 9.85], "Se54": [13.79, 8.04, 4.84], "Se55": [2.52, 1.11, 2.0], "Se56": [8.54, 9.97, 3.94], "Se58": [7.81, 10.67, 10.4], "Se59": [6.39, 11.21, 6.63], "Se60": [9.55, 5.85, 0.28], "Se61": [11.36, 11.3, 7.83], "Se62": [6.63, 6.25, 1.93], "Se63": [1.8, 12.78, 7.05], "Se65": [9.69, 6.38, 4.1], "Se66": [11.85, 7.13, 8.45], "Se67": [3.4, 9.89, 5.26], "Se69": [4.62, 13.51, 4.36], "Se70": [4.28, 11.46, 9.77], "Se71": [9.48, 4.17, 7.89], "Se72": [8.49, 6.81, 10.68], "Se74": [9.55, 12.75, 8.31], "Se75": [12.63, 1.22, 3.89], "Se76": [0.61, 11.41, 10.46], "Se78": [5.89, 7.51, 5.44], "Se79": [12.03, 11.36, 4.14], "Se80": [2.73, 13.54, 12.94], "Se81": [6.12, 14.07, 1.12], "Se82": [3.63, 4.84, 0.92], "Se84": [7.12, 0.18, 6.92], "Se85": [3.27, 11.48, 1.69], "Se86": [3.03, 4.49, 6.38], "Se91": [5.35, 8.14, 9.04], "Se96": [7.29, 8.82, 13.64], "Se97": [1.8, 8.93, 7.94], "Se98": [3.35, 8.11, 2.6], "Se99": [9.04, 8.5, 7.43], "Se100": [3.67, 4.62, 9.91]}}, {"charge": "−2", "unpaired_electrons": 0, "carriers": "paired, and not located", "lowest_of_the_charges_tried_at_fermi_levels": "above 1.16 eV", "correction_included_in_hse06_ev": 0.49, "unpaired_electrons_tried_in_either_method": [0], "starts": {"HSE06": 1, "r²SCAN": 40}, "largest_force_ev_per_angstrom": 0.036, "relaxed_positions_of_atoms_that_moved_over_0.15_angstrom": {"As2": [-0.19, 9.47, 6.53], "As5": [4.95, 8.61, 11.88], "As6": [4.19, 4.92, 3.33], "As14": [3.32, 1.66, 4.26], "As16": [5.9, 10.92, 12.0], "As17": [7.73, 12.72, 6.34], "As18": [6.82, 10.17, 2.98], "As19": [5.38, 2.74, 3.35], "As20": [6.59, 3.55, 5.35], "As21": [2.16, 3.86, 4.16], "As23": [14.13, 11.02, 13.65], "As25": [11.39, 8.96, 3.82], "As26": [4.76, 2.96, 6.94], "As28": [6.75, 7.23, 12.95], "As29": [0.36, 11.92, 5.91], "As30": [2.8, 11.44, 13.45], "Ge32": [4.19, 13.66, 2.13], "Ge35": [6.14, 1.22, 13.38], "Ge36": [7.6, 8.6, 9.87], "Ge37": [11.54, 6.48, 0.74], "Ge38": [11.91, 0.13, 11.02], "Ge40": [2.59, 10.09, 8.45], "Ge41": [3.6, 11.22, 4.93], "Ge42": [12.08, 8.77, 1.47], "Ge43": [5.53, 8.19, 3.63], "Ge45": [6.98, 9.35, 6.53], "Ge47": [11.51, 12.08, 1.72], "Ge48": [12.54, 12.06, 9.28], "Ge49": [4.2, 13.8, 11.2], "Se53": [4.14, 2.43, 13.01], "Se54": [13.54, 8.25, 4.52], "Se55": [2.62, 1.0, 2.05], "Se56": [8.38, 9.97, 4.78], "Se57": [13.02, -0.03, 8.93], "Se58": [7.87, 10.8, 10.69], "Se59": [6.06, 11.32, 7.41], "Se60": [9.32, 5.97, 0.54], "Se61": [10.99, 11.16, 7.72], "Se62": [6.85, 6.51, 2.6], "Se63": [2.5, 12.2, 7.05], "Se64": [10.67, 10.34, 0.36], "Se67": [1.44, 11.75, 3.83], "Se69": [4.96, 13.36, 4.31], "Se70": [4.25, 11.63, 10.35], "Se72": [8.51, 7.04, 11.34], "Se74": [9.46, 12.97, 7.99], "Se76": [0.49, 10.6, 9.71], "Se77": [3.36, 0.87, 9.55], "Se78": [5.36, 7.76, 5.96], "Se79": [11.64, 11.36, 3.98], "Se80": [2.77, 13.79, 13.11], "Se81": [6.26, 14.3, 1.18], "Se82": [3.71, 4.97, 1.01], "Se85": [3.64, 11.44, 1.48], "Se86": [2.9, 4.41, 6.37], "Se88": [9.86, 1.31, 10.75], "Se90": [11.46, 12.26, 11.38], "Se91": [5.31, 8.11, 9.61], "Se92": [7.78, 2.91, 13.52], "Se94": [6.49, 14.32, 11.51], "Se95": [12.72, 5.12, 2.34], "Se96": [7.17, 9.19, 14.18], "Se97": [1.92, 8.49, 6.74], "Se98": [3.23, 8.1, 2.98], "Se99": [8.66, 8.29, 7.81]}}], "converged_relaxations_on_16_vcpus": {"HSE06": {"count": 8, "median_seconds": 680, "longest_seconds": 1261}, "r²SCAN": {"count": 76, "median_seconds": 94, "longest_seconds": 223}}}